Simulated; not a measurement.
{"formula": "NH4MnPO4·H2O", "space_group": "Pnma", "property": "band gap", "method": {"name": "HSE06, without phonons or spin–orbit coupling", "program": "dft", "known_error": "We have no test on such salts of divalent manganese, and in our tests on ten ionic halides without moments, to which it gave 4 to 6 eV, HSE06 was 1.1 to 2.6 eV narrower than the measured band gap."}, "notes": ["Excitations within a partly filled d shell can absorb light far below this gap.", "Coordinates of k are in the reciprocal axes of the conventional cell.", "The remaining notes are on the crystal's structure and ground state.", "r²SCAN+U+rVV10 can choose the wrong magnetic order, or give one to a crystal that really has none."], "values": {"band_gap_eV": 4.94, "gap_type": "indirect", "valence_top_at": "zone-boundary point k = (0, 0, 0.5)", "conduction_bottom_at": "Γ", "least_direct_gap_eV": 4.99, "least_direct_gap_at": "Γ", "sizes_of_the_largest_moments_within_atomic_spheres_μB": {"Mn": 4.23}}, "structure": {"cell": {"a": 17.586, "b": 5.703, "c": 4.826}, "sites": [["N", "4c", 0.0139, 0.25, 0.2461], ["H", "4c", 0.4785, 0.25, 0.4275], ["H", "4c", 0.4822, 0.25, 0.0706], ["H", "8d", 0.0469, 0.1013, 0.2433], ["H", "8d", 0.1506, 0.1141, 0.8178], ["Mn", "4c", 0.2377, 0.25, 0.3738], ["P", "4c", 0.3504, 0.25, 0.8062], ["O", "4c", 0.1441, 0.25, 0.6968], ["O", "4c", 0.3347, 0.25, 0.1158], ["O", "4c", 0.4367, 0.25, 0.7533], ["O", "8d", 0.1867, 0.5336, 0.1617]], "relaxed_in": "r²SCAN+U+rVV10 (U = 1.7 eV on Mn)", "starting_structure": "a calculated one from the Materials Project"}, "ground_state": {"method": "r²SCAN+U+rVV10", "program": "dft", "energy_above_hull_meV_per_atom": 0, "band_gap_eV": 3.8, "magnetic_order": "antiferromagnetic"}, "run_times": {"this_property": ["HSE06 single point with band energies (56 atoms, 12 k-points, bands at 6 k-points, spin-polarised): 1.8 min on 16 vCPUs (AMD EPYC)."]}}